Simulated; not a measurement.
{"formula": "NiSbP", "space_group": "P2_13", "property": "Bader charges", "method": {"name": "r²SCAN, with Bader's analysis of the density", "program": "our DFT code", "known_error": "In our tests on over 100 crystals, our DFT code's and VASP's mean charges of an element differed by 0.01 e in the median, and by about 0.3 e at most, in perchlorates, where our DFT code's match a calculation with all the electrons."}, "notes": ["A Bader charge is not an oxidation state: in a salt it's usually smaller, and in an alloy it also counts how the atoms share the space.", "Our own script averages the atoms' charges, and gives any maximum of the density on a bond between two like atoms of a non-metal or metalloid to those atoms.", "Electrons between the atoms, as in an electride, count as an atom's unless the density has a maximum there.", "The values leave out spin–orbit coupling."], "values": {"mean_charges_e": {"Ni": -0.04, "Sb": 0.52, "P": -0.47}, "mean_basin_volumes_Å3": {"Ni": 12.1, "Sb": 20.3, "P": 17.8}}, "structure": {"cell": {"a": 5.858}, "sites": [["Ni", "4a", 0.2715, 0.2715, 0.2715], ["Sb", "4a", 0.626, 0.626, 0.626], ["P", "4a", 0.8754, 0.8754, 0.8754]], "relaxed_in": "r²SCAN", "starting_structure": "a calculated one from the Alexandria database"}, "ground_state": {"method": "r²SCAN", "program": "our DFT code", "energy_above_hull_meV_per_atom": 92, "magnetic_order": "none"}, "run_times": {"this_property": ["Our DFT code, r²SCAN single point with Bader charges (12 atoms, 432 k-points): 37 s on 4 vCPUs (AMD EPYC)."]}}